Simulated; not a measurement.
{"formula": "Cs3Au3Ga", "space_group": "C2/m", "property": "plasma frequency and Fermi velocity", "method": {"name": "r²SCAN", "program": "The DFT code and BoltzTraP2 26.3.1", "known_error": "In our tests on 28 metals, its plasma frequencies missed the measured ones by 13% in the median and were mostly too high, most of all in the magnets Fe and FeSn, at 1.7 and 2.6 times the measured."}, "notes": ["BoltzTraP2 interpolated the bands from 314 irreducible k-points. The sums over the Fermi surface are at 300 K, without spin–orbit coupling. The plasma frequency is Drude's, unscreened. All electrons are taken to have one mean free path λ, which isn't calculated. Correlations that make electrons heavier are left out."], "caution": "The crystal's structure or ground state is in some doubt; see the notes after the results.", "structure": {"cell": {"a": 13.465, "b": 4.899, "c": 17.162, "beta": 114.86}, "sites": [["Cs", "4i", 0.0339, 0, 0.275], ["Cs", "4i", 0.1795, 0, 0.5828], ["Cs", "4i", 0.3728, 0, 0.8861], ["Au", "4i", 0.162, 0, 0.9498], ["Au", "4i", 0.3349, 0, 0.2495], ["Au", "4i", 0.4862, 0, 0.5797], ["Ga", "4i", 0.3377, 0, 0.0973]], "relaxed_in": "r²SCAN", "starting_structure": "a calculated one from the Alexandria database"}, "values": {"plasma_frequency_eV": 1.86, "rms_fermi_velocity_1e5_m_per_s": 3.5, "resistivity_times_mean_free_path_1e-16_ohm_m2": 56.6, "lowest_plasma_frequency_eV": 1.06, "highest_plasma_frequency_eV": 2.57, "resistivity_times_mean_free_path_along_best_axis_1e-16_ohm_m2": 30.4, "resistivity_times_mean_free_path_along_worst_axis_1e-16_ohm_m2": 127}, "ground_state": {"method": "r²SCAN", "program": "dft", "energy_above_hull_meV_per_atom": 40, "magnetic_order": "none"}, "notes_on_the_results": {"notes": ["The plasma frequency is 2.57 eV along b, 1.63 at 11° from c and 1.06 at 11° from the normal to the bc plane, with a root mean square of 1.86. On their own k-mesh, these sums have 0.40 states per eV and atom at the Fermi level.", "The resistivity times λ is 30.4 × 10⁻¹⁶ Ω m² along b, 82.0 at 12° from c and 127 at 12° from the normal to the bc plane, with a harmonic mean of 56.6.", "The remaining notes are on the crystal's structure and ground state.", "The crystal's relaxation moved far from the starting structure."]}, "run_times": {"this_property": ["r²SCAN single point with band energies, 5 runs (14 atoms, 108 k-points): from 26 s (bands at 43 k-points) to 88 s (bands at 320 k-points) on 16 vCPUs (Intel Xeon), summing to 4.3 min.", "BoltzTraP2, band interpolation and Boltzmann transport, 3 runs (14 atoms, 5 bands): from 2 s (43 irreducible k-points) to 2 s (314 irreducible k-points) on 4 vCPUs (AMD EPYC), summing to 6 s.", "Together these used 70 vCPU-minutes."]}}